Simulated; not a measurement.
{"formula": "Ta5VRu6", "space_group": "Immm", "property": "relaxed structure and formation energy", "method": {"name": "r²SCAN", "program": "dft", "known_error": "On magnetic metals in our tests, it missed measured formation enthalpies by 0.08 eV per atom and volumes by 2% on average. Its competing phases and elements may have used any of our builds. Put on one zero, their energies agreed within 0.13 meV per atom in nine of ten, but about one magnetic run in fifty ended in another state."}, "notes": ["A learned potential took the relaxation's first steps, and DFT finished it. No distortion of lower symmetry was looked for, except any that an order of spins or orbitals brings, so the crystal may be unstable against one.", "The values with spin–orbit coupling rest on a further run, with no atom moved and the spins started along c. All the others leave it out.", "The hull is built from a list of measured and predicted phases of these elements, in the same method. Most of those were relaxed by a learned potential and then loosely by DFT, which in a few left the potential's cell as it was.", "In our tests the cohesive energies of 22 transition metals missed by 0.4 eV per atom on average, and a compound carries its elements' errors in proportion.", "The states at the Fermi level are averaged over about 0.1 eV.", "A label such as Ta1 counts that element's sites, in the structure's order.", "The formation energy is relative to bcc Ta, bcc V and hcp Ru.", "Our list of phases has no other structure of this formula, so none was compared.", "r²SCAN can give a metal moments that are too large, or that the real one lacks, and can choose the wrong order."], "structure": {"cell": {"a": 4.302, "b": 6.821, "c": 12.652}, "sites": [["Ta", "2a", 0, 0, 0], ["Ta", "4i", 0, 0, 0.3575], ["Ta", "4j", 0.5, 0, 0.1807], ["V", "2d", 0.5, 0, 0.5], ["Ru", "4h", 0, 0.2805, 0.5], ["Ru", "8l", 0, 0.2329, 0.1668]], "relaxed_in": "r²SCAN", "before_relaxation": {"source": "a calculated one from the Alexandria database", "space_group": "Immm", "cell": {"a": 4.301, "b": 6.893, "c": 12.733}, "sites": [["Ta", "2a", 0, 0, 0], ["Ta", "4i", 0, 0, 0.3586], ["Ta", "4j", 0.5, 0, 0.1814], ["V", "2d", 0.5, 0, 0.5], ["Ru", "4h", 0, 0.2798, 0.5], ["Ru", "8l", 0, 0.2337, 0.1665]]}}, "values": {"formation_energy_eV_per_atom": -0.39, "energy_above_hull_meV_per_atom": 28, "cohesive_energy_eV_per_atom": 7.24, "band_gap_eV": 0.0, "states_at_fermi_level_per_eV_per_atom": 0.6, "unenhanced_sommerfeld_coefficient_mJ_per_K2_per_mol_of_atoms": 1.4, "density_g_per_cm3": 13.97, "volume_Å3_per_atom": 15.47, "magnetic_order": "antiferromagnetic", "kind_of_order_is_decided_in_this_method": true, "net_moment_μB_per_formula_unit": 0.0, "formation_energy_with_spin_orbit_eV_per_atom": -0.398, "band_gap_with_spin_orbit_eV": 0.0, "states_at_fermi_level_with_spin_orbit_per_eV_per_atom": 0.6, "dimensions_of_bonding": 3, "is_polar": false, "nearest_neighbours_Å": {"Ta–Ru": 2.62, "V–Ru": 2.79}, "neighbours": {"Ta1": "8 Ru (4 at 2.62 and 4 at 2.64 Å), 4 Ta at 3.14 Å and 2 V at 3.41 Å", "Ta2": "8 Ru (2 at 2.63, 4 at 2.84 and 2 at 2.89 Å), 2 V at 2.81 Å and 4 Ta (2 at 3.10 and 2 at 3.44 Å)", "Ta3": "8 Ru (2 at 2.65, 4 at 2.68 and 2 at 2.73 Å) and 6 Ta (2 at 3.10, 2 at 3.14 and 2 at 3.44 Å)", "V": "8 Ru (4 at 2.79 and 4 at 2.88 Å) and 6 Ta (4 at 2.81 and 2 at 3.41 Å)", "Ru1": "6 Ta (2 at 2.62, 2 at 2.63 and 2 at 2.73 Å), 2 V at 2.88 Å and 5 Ru (1 at 2.99 and 4 at 3.01 Å)", "Ru2": "7 Ta at 2.64 to 2.89 Å, 1 V at 2.79 Å and 5 Ru (2 at 3.01, 2 at 3.02 and 1 at 3.18 Å)"}, "lowest_mixture_of_other_formulas": [{"formula": "TaRu", "space_group": "P2/m", "share_of_atoms": 0.767, "formation_energy_eV_per_atom": -0.429, "structure_is_from": "our own calculations"}, {"formula": "Ta2VRu5", "space_group": "Pbam", "share_of_atoms": 0.133, "formation_energy_eV_per_atom": -0.384, "structure_is_by_analogy": true}, {"formula": "V2Ru", "space_group": "I4/mmm", "share_of_atoms": 0.1, "formation_energy_eV_per_atom": -0.374, "structure_is_from": "OQMD"}], "energy_above_that_mixture_meV_per_atom": 28}, "notes_on_the_results": {"notes": ["The relaxed crystal is itself among the listed phases, one from Alexandria."]}, "run_times": {"relaxation_and_ground_state": ["The learned potential PET-OMat, first guess at the structure, which DFT may not use (12 atoms): 7 s on 4 vCPUs (Intel Xeon).", "r²SCAN single point, 3 runs (12 atoms): from 12 s (192 k-points, light settings) to 26 s (192 k-points, spin-polarised, light settings) on 4 vCPUs (AMD EPYC), summing to 52 s.", "r²SCAN single point, 9 runs (spin-polarised): from 12 s (12 atoms, 240 k-points, light settings) to 68 s (24 atoms, 240 k-points) on 16 vCPUs (AMD EPYC), summing to 4.3 min.", "r²SCAN relaxation, 4 runs (spin-polarised): from 27 s (12 atoms, 192 k-points, 6 steps) to 82 s (24 atoms, 240 k-points, 4 steps) on 16 vCPUs (AMD EPYC), summing to 3.7 min.", "r²SCAN single point with band energies (24 atoms, 240 k-points, bands at 172 k-points, spin-polarised): 2.6 min on 16 vCPUs (AMD EPYC).", "r²SCAN single point with density of states (24 atoms, 75 k-points, 600-point k-mesh for the density of states, spin-polarised): 75 s on 16 vCPUs (AMD EPYC).", "r²SCAN+SOC single point with density of states (24 atoms, 75 k-points, 600-point k-mesh for the density of states): 3.7 min on 16 vCPUs (AMD EPYC).", "Together these used 4.2 vCPU-hours."]}}